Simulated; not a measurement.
{"material": "amorphous SiO₂/largely crystalline HfO₂ with an oxide layer of 75% Dy and 25% Na", "family": "dipole layers between amorphous silica and largely crystalline hafnia", "design": {"dopant": "Na", "codopant": "Dy", "share": 75}, "added_cations_1e14_per_cm2": {"Dy": 5.44, "Na": 1.81}, "method": "Learned potentials made this structure. NEP89 quenched the two films, and PET-MAD relaxed them, and then, with every mass set to 25 u, melted the middle of the stack at 5000 K, held it at 3200 K for 4.5 ps, cooled it to 1400 K in 9 ps and then to 100 K, and relaxed it. r²SCAN in our DFT code at 500 eV (PAW, Γ point, dipole correction) then relaxed it for up to 12 steps, towards 0.12 eV/Å. Atoms tagged 0 stayed where the potentials put them, and those tagged 2 moved as one body. The undoped stacks' and crystalline oxides' values were calculated beforehand in our DFT code, with the same PAW files. A threshold shift is the vacuum step of a blank, which is the same stack with a layer of HfO₂, less this stack's. The learned potential is poor for open 4f shells, so it melted Y in place of Dy, and only the DFT relaxation tells the two apart. There Dy is trivalent, with its 4f electrons held in the core, so their levels are left out of the gap.", "check_against_measurements": "This method missed its check: for six elements, differences between mean shifts were 0.32 V off, where 0.25 was allowed and predicting no change gives 0.44. That supports a large change's direction, and not its size. The other quantities are unchecked. Measured with Dy alone, in other stacks: about −0.25 V from a 1 nm cap, of which an unknown share reached the interface (Van Elshocht et al., Journal of Vacuum Science and Technology B 27, 209, 2009). No measured shift was compared for Na.", "limits": "There is no silicon channel, gate metal or fixed charge, and the layer was put at the interface by hand. The potentials have no explicit long-range electrostatics. PET-MAD's energies favour large dipoles more than r²SCAN's do, so it probably exaggerates differences between layers. The slab's free faces can set its gap. The melt's height is fixed by an assumed volume for each oxide, which the added thickness mostly repeats.", "note": "This is one small glass. Its step scatters from glass to glass by 0.6 to 1.2 V, depending on the layer, so only the mean of many is a prediction. A state's shares are as our DFT code divides it among the atoms, and another division would give other shares.", "caution": "Some of these results are doubtful; see the notes after them.", "zero_of_the_shifts": "The blank only adds HfO₂ to HfO₂, which should shift nothing, yet its vacuum step lies 0.26 ± 0.05 V from that of the stack with no layer, for an unknown cause. So the zero of these shifts is unsure by about that much, and those from the blank were mostly more negative than the measured ones.", "threshold_shift_of_all_cells_V": {"mean": -0.84, "standard_error": 0.089, "cells": 127, "mean_from_the_stack_with_no_layer": -0.579}, "r2SCAN": {"vacuum_step_hafnia_less_silica_eV": -0.936, "slab_gap_eV": 3.731, "highest_filled_state_shares": {"Si": 0.01, "O": 0.95, "Hf": 0.01, "Dy": 0.03, "Na": 0.0}, "lowest_empty_state_shares": {"Si": 0.0, "O": 0.4, "Hf": 0.59, "Dy": 0.01, "Na": 0.0}, "threshold_shift_V": -0.896, "largest_force_left_eV_per_angstrom": 0.063, "dopants": {"Dy": {"effective_coordination_number": 5.33, "oxygen_bond_angstrom": 2.249, "share_of_its_oxygens_on_Si": 0.36, "share_of_its_oxygens_on_Hf": 0.64}, "Na": {"effective_coordination_number": 3.91, "oxygen_bond_angstrom": 2.415, "share_of_its_oxygens_on_Si": 0.67, "share_of_its_oxygens_on_Hf": 0.33}}, "Si_O_Si_bridges": 44, "oxygens_on_one_Si": 8, "O_O_bonds": 0}, "structure_from_the_learned_potentials": {"cell_angstrom": [10.5, 10.5, 29.0], "elements": "Si O O O O Si O Si O O O O O O O O Si O O O O Si Si O Si Si Si Si O O O O O O O O O Si O O O Si Si O O O Si O Si Si Si Si O O Si O O O O O O O Si Si O O Si Si O Si O O Hf O O O Hf O O Hf O Hf Hf Hf O O O Hf Hf Hf O O O O O O O O O O O Hf O Hf Hf O O O Hf Hf O Hf O Hf O O O O O Hf Hf O O O O O Hf O O O O Hf Hf O Hf O O O O O O O Hf Hf O O O O Dy O O O Na Dy O O Dy O Dy Na Dy Dy", "tags": "111110011001101000000000011101110111111111001001100110110110101100000001212111111121211212121212122122221121111111212222212221112212211122221222111111111111111111", "positions_angstrom": [[1.344, 0.154, 11.88], [5.467, 2.964, 10.165], [0.295, 9.443, 12.248], [10.36, 6.917, 11.387], [4.232, 0.468, 10.414], [8.188, 0.898, 6.982], [1.486, 5.811, 5.334], [3.249, 10.493, 14.166], [1.375, 4.591, 12.24], [5.612, 6.841, 7.33], [10.018, 4.666, 8.593], [7.981, 3.257, 9.793], [0.018, 3.309, 14.097], [2.063, 1.444, 7.954], [8.877, 8.967, 10.495], [3.98, 1.221, 6.005], [5.26, 0.381, 6.576], [0.76, 6.857, 7.649], [5.217, 0.581, 8.176], [10.128, 4.132, 6.086], [8.543, 2.496, 7.309], [6.962, 6.324, 8.129], [1.515, 7.2, 6.243], [6.756, 0.891, 6.17], [4.861, 9.972, 9.284], [1.25, 6.031, 11.513], [9.202, 2.362, 10.421], [7.619, 1.277, 12.63], [9.312, 0.175, 6.008], [3.861, 2.576, 12.126], [7.732, 5.058, 14.452], [2.295, 7.054, 12.172], [3.102, 7.544, 6.456], [2.742, 10.213, 12.602], [6.088, 1.187, 12.083], [4.111, 1.332, 14.345], [6.251, 9.371, 9.891], [4.039, 2.841, 13.73], [1.547, 10.452, 10.225], [10.273, 1.672, 9.371], [6.453, 5.413, 9.391], [4.908, 1.786, 11.156], [1.259, 4.335, 6.047], [4.125, 8.691, 8.591], [1.619, 5.814, 9.893], [7.865, 5.227, 7.263], [2.407, 1.551, 6.323], [8.653, 8.017, 13.046], [0.49, 3.248, 12.597], [0.943, 5.465, 8.47], [9.067, 4.085, 7.342], [7.773, 9.147, 9.334], [4.11, 9.207, 14.584], [0.387, 9.993, 7.873], [9.598, 8.322, 11.829], [8.568, 1.154, 11.3], [1.448, 0.438, 5.627], [1.066, 1.7, 12.25], [5.422, 3.77, 13.987], [7.754, 7.709, 8.562], [9.9, 3.414, 11.398], [8.077, 10.421, 8.328], [6.663, 4.082, 10.311], [6.956, 4.141, 13.39], [0.643, 8.482, 5.69], [5.111, 9.277, 6.251], [0.287, 9.986, 6.25], [4.492, 8.036, 7.134], [2.027, 2.975, 5.59], [0.948, 0.635, 8.874], [1.867, 4.512, 7.55], [2.998, 3.647, 14.62], [8.294, 9.603, 22.128], [9.355, 9.146, 16.057], [4.413, 9.596, 23.614], [5.559, 9.96, 19.711], [0.923, 0.691, 19.88], [5.761, 2.061, 19.407], [6.002, 6.434, 16.384], [2.056, 8.023, 19.048], [3.541, 6.874, 15.342], [5.352, 7.92, 19.686], [0.459, 0.842, 23.225], [8.016, 0.125, 15.762], [7.179, 0.854, 21.845], [8.519, 5.861, 19.895], [6.711, 8.982, 15.728], [5.71, 0.849, 23.238], [7.01, 5.754, 18.018], [3.051, 6.087, 22.134], [2.809, 9.742, 20.061], [1.604, 9.589, 23.652], [8.3, 2.444, 20.058], [4.413, 6.091, 23.616], [4.198, 8.2, 18.096], [1.606, 6.086, 23.653], [7.378, 0.638, 17.724], [6.858, 6.103, 23.666], [1.608, 2.588, 23.652], [0.491, 6.76, 19.119], [4.463, 4.346, 21.65], [0.461, 7.84, 23.229], [4.459, 0.844, 21.653], [0.46, 4.339, 23.228], [3.944, 4.582, 19.26], [7.824, 2.781, 13.228], [4.416, 2.598, 23.607], [5.274, 4.188, 17.647], [7.245, 0.678, 19.646], [9.173, 7.744, 19.23], [5.608, 5.845, 19.511], [4.049, 0.903, 19.173], [7.849, 3.884, 17.879], [9.461, 3.924, 19.279], [9.706, 0.854, 21.641], [3.232, 2.67, 19.942], [9.71, 7.848, 21.645], [4.463, 7.839, 21.656], [9.663, 9.603, 23.599], [5.71, 4.349, 23.24], [8.296, 6.102, 22.134], [7.156, 2.134, 15.69], [7.181, 7.851, 21.848], [6.859, 2.6, 23.66], [6.856, 9.6, 23.658], [8.374, 9.556, 20.084], [6.182, 2.371, 17.37], [7.089, 7.762, 18.758], [1.932, 0.839, 21.837], [9.665, 6.097, 23.607], [10.368, 4.098, 17.439], [8.294, 2.603, 22.13], [3.049, 9.59, 22.135], [0.351, 2.504, 19.616], [4.952, 8.191, 16.148], [1.71, 8.134, 17.141], [9.708, 4.351, 21.644], [1.937, 7.838, 21.844], [7.181, 4.356, 21.85], [1.933, 4.339, 21.839], [2.774, 4.909, 17.641], [9.667, 2.599, 23.601], [5.712, 7.846, 23.243], [3.049, 2.591, 22.13], [6.728, 4.638, 11.843], [8.9, 6.649, 17.374], [8.001, 0.249, 13.759], [1.852, 10.257, 14.952], [0.637, 10.146, 16.716], [0.268, 9.393, 19.103], [0.266, 6.798, 14.978], [4.503, 1.296, 17.296], [2.25, 8.172, 10.051], [8.515, 7.338, 15.064], [2.001, 0.814, 18.233], [9.718, 1.263, 16.253], [0.714, 6.054, 16.955], [3.122, 6.359, 19.979], [9.092, 3.275, 15.667], [1.784, 2.798, 17.124], [4.206, 4.968, 15.849], [1.977, 7.861, 14.184]]}, "structure_after_r2SCAN": {"cell_angstrom": [10.5, 10.5, 29.0], "elements": "Si O O O O Si O Si O O O O O O O O Si O O O O Si Si O Si Si Si Si O O O O O O O O O Si O O O Si Si O O O Si O Si Si Si Si O O Si O O O O O O O Si Si O O Si Si O Si O O Hf O O O Hf O O Hf O Hf Hf Hf O O O Hf Hf Hf O O O O O O O O O O O Hf O Hf Hf O O O Hf Hf O Hf O Hf O O O O O Hf Hf O O O O O Hf O O O O Hf Hf O Hf O O O O O O O Hf Hf O O O O Dy O O O Na Dy O O Dy O Dy Na Dy Dy", "tags": "111110011001101000000000011101110111111111001001100110110110101100000001212111111121211212121212122122221121111111212222212221112212211122221222111111111111111111", "positions_angstrom": [[1.25, 0.054, 11.87], [5.395, 2.936, 10.034], [0.22, 9.333, 12.256], [10.328, 6.826, 11.327], [4.132, 0.435, 10.351], [8.188, 0.898, 6.982], [1.486, 5.811, 5.334], [3.18, 10.291, 14.057], [1.306, 4.474, 12.177], [5.612, 6.841, 7.33], [10.018, 4.666, 8.593], [7.945, 3.238, 9.739], [-0.055, 3.242, 14.1], [2.063, 1.444, 7.954], [8.886, 8.936, 10.459], [3.98, 1.221, 6.005], [5.26, 0.381, 6.576], [0.76, 6.857, 7.649], [5.217, 0.581, 8.176], [10.128, 4.132, 6.086], [8.543, 2.496, 7.309], [6.962, 6.324, 8.129], [1.515, 7.2, 6.243], [6.756, 0.891, 6.17], [4.861, 9.972, 9.284], [1.208, 5.938, 11.491], [9.151, 2.317, 10.368], [7.523, 1.138, 12.482], [9.312, 0.175, 6.008], [3.736, 2.51, 11.979], [7.598, 4.834, 14.389], [2.242, 6.928, 12.206], [3.102, 7.544, 6.456], [2.677, 10.069, 12.492], [5.992, 1.166, 11.946], [4.052, 1.133, 14.172], [6.253, 9.386, 9.894], [3.919, 2.642, 13.588], [1.47, 10.407, 10.222], [10.271, 1.687, 9.336], [6.436, 5.405, 9.377], [4.818, 1.772, 11.026], [1.259, 4.335, 6.047], [4.125, 8.691, 8.591], [1.641, 5.775, 9.885], [7.865, 5.227, 7.263], [2.407, 1.551, 6.323], [8.541, 7.845, 12.918], [0.417, 3.155, 12.6], [0.943, 5.465, 8.47], [9.067, 4.085, 7.342], [7.772, 9.149, 9.326], [4.031, 9.015, 14.486], [0.387, 9.993, 7.873], [9.548, 8.216, 11.775], [8.473, 1.071, 11.154], [1.448, 0.438, 5.627], [0.969, 1.588, 12.282], [5.297, 3.562, 13.885], [7.754, 7.709, 8.562], [9.802, 3.315, 11.424], [8.077, 10.421, 8.328], [6.605, 4.031, 10.235], [6.828, 3.941, 13.314], [0.643, 8.482, 5.69], [5.111, 9.277, 6.251], [0.287, 9.986, 6.25], [4.492, 8.036, 7.134], [2.027, 2.975, 5.59], [0.948, 0.635, 8.874], [1.867, 4.512, 7.55], [2.832, 3.388, 14.463], [8.075, 9.228, 21.879], [9.223, 8.843, 15.865], [4.194, 9.221, 23.365], [5.355, 9.59, 19.481], [0.688, 0.332, 19.668], [5.542, 1.691, 19.157], [5.822, 6.108, 16.205], [1.89, 7.665, 18.768], [3.43, 6.654, 15.152], [5.181, 7.552, 19.474], [0.24, 0.466, 22.976], [7.867, -0.198, 15.528], [6.96, 0.479, 21.596], [8.316, 5.5, 19.653], [6.616, 8.635, 15.494], [5.491, 0.474, 22.989], [6.837, 5.397, 17.795], [2.832, 5.712, 21.885], [2.596, 9.362, 19.812], [1.385, 9.214, 23.403], [8.071, 2.074, 19.815], [4.194, 5.715, 23.366], [4.019, 7.842, 17.887], [1.386, 5.711, 23.403], [7.215, 0.291, 17.482], [6.639, 5.727, 23.417], [1.389, 2.212, 23.402], [0.306, 6.432, 18.864], [4.244, 3.971, 21.401], [0.242, 7.464, 22.98], [4.24, 0.469, 21.404], [0.241, 3.964, 22.979], [3.748, 4.224, 19.032], [7.749, 2.608, 13.161], [4.197, 2.223, 23.358], [5.041, 3.802, 17.42], [7.024, 0.314, 19.396], [8.991, 7.408, 18.988], [5.413, 5.483, 19.273], [3.834, 0.525, 18.944], [7.64, 3.515, 17.639], [9.244, 3.553, 19.07], [9.487, 0.478, 21.392], [3.032, 2.318, 19.696], [9.491, 7.472, 21.396], [4.244, 7.463, 21.407], [9.444, 9.227, 23.35], [5.491, 3.974, 22.991], [8.077, 5.727, 21.884], [6.956, 1.78, 15.467], [6.962, 7.475, 21.599], [6.64, 2.225, 23.411], [6.637, 9.225, 23.408], [8.173, 9.2, 19.837], [5.952, 1.995, 17.123], [6.901, 7.41, 18.522], [1.713, 0.464, 21.588], [9.445, 5.722, 23.358], [10.167, 3.745, 17.265], [8.075, 2.228, 21.88], [2.83, 9.215, 21.886], [0.125, 2.142, 19.431], [4.841, 7.9, 15.972], [1.539, 7.809, 16.855], [9.489, 3.976, 21.395], [1.718, 7.462, 21.595], [6.962, 3.98, 21.6], [1.714, 3.963, 21.59], [2.561, 4.612, 17.415], [9.448, 2.224, 23.352], [5.493, 7.471, 22.994], [2.83, 2.215, 21.881], [6.623, 4.496, 11.794], [8.72, 6.297, 17.146], [7.87, 0.015, 13.525], [1.774, 10.081, 14.838], [0.468, 9.877, 16.534], [0.066, 9.048, 18.828], [0.095, 6.507, 14.784], [4.337, 0.818, 17.065], [2.487, 8.157, 10.313], [8.364, 7.033, 14.884], [1.796, 0.505, 18.04], [9.55, 0.967, 16.019], [0.494, 5.685, 16.734], [2.914, 5.992, 19.738], [8.879, 2.978, 15.526], [1.569, 2.48, 16.849], [4.007, 4.725, 15.685], [1.798, 7.688, 14.2]]}, "notes_on_the_results": {"known_limit": "Where our DFT code holds a lanthanide's 4f shell in the core, it uses pslibrary's PAW files with an added f projector. That projector was set by agreement with VASP, so a repeat in VASP isn't wholly independent. "}, "run_times": ["melt and quench of 2 cells with the learned potential PET-MAD, 64 runs (162 atoms): 2,286 to 7,151 s each on 4 vCPUs (AMD EPYC, Intel Xeon).", "r²SCAN relaxation in our DFT code, 127 runs (162 atoms): 120 to 1,140 s each on 16 vCPUs (AMD EPYC, Intel Xeon).", "HSE06 single point in our DFT code, 4 runs (162 atoms): 818 to 1,476 s each on 16 vCPUs (Intel Xeon)."]}